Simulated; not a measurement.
{"formula": "Li3AsO4", "space_group": "Pmn2_1", "property": "piezoelectric response", "method": {"name": "r²SCAN, from the Berry phases and stresses of strained cells, the Born charges and the vibrations at Γ, at 0 K", "program": "dft", "known_error": "In our tests of r²SCAN on three crystals like wurtzite, d₃₃ was 2 to 20% from the measured one, and a soft crystal's coefficients, or those whose electrons' and atoms' parts largely cancel, can be much further off."}, "notes": ["The coefficients are the independent ones of one domain, in Voigt's notation, with x along a and y in the plane of a and b. e is for a held strain, and d for a free crystal. Both change sign in the inverted crystal.", "The remaining notes are on the crystal's structure and ground state.", "The gap in r²SCAN is typically 20 to 30% too narrow, by our tests."], "values": {"largest_longitudinal_e_C_per_m2": 0.71, "largest_longitudinal_d_pC_per_N": 7.6, "largest_shear_d_pC_per_N": 9.8, "size_of_hydrostatic_d_pC_per_N": 0.6, "largest_longitudinal_g_mV_m_per_N": 126, "largest_thickness_coupling_k2_percent": 6.9, "largest_shear_thickness_coupling_k2_percent": 8.0, "largest_clamped_film_e31f_C_per_m2": 0.55, "largest_harvesting_figure_GPa": 5.4, "e_C_per_m2": {"e15": 0.22, "e24": 0.22, "e31": 0.34, "e32": 0.33, "e33": -0.71}, "d_pC_per_N": {"d15": 5.1, "d24": 6.0, "d31": 3.7, "d32": 3.3, "d33": -7.6}, "elastic_constants_GPa": {"C11": 127, "C12": 52.1, "C13": 39.9, "C22": 127, "C23": 37.3, "C33": 129, "C44": 36.6, "C55": 43.5, "C66": 40.4}}, "structure": {"cell": {"a": 6.25, "b": 5.366, "c": 4.943}, "sites": [["Li", "2a", 0, 0.1655, 0], ["Li", "4b", 0.2478, 0.331, 0.4999], ["As", "2a", 0, 0.8296, 0.4924], ["O", "2a", 0, 0.1285, 0.602], ["O", "2a", 0, 0.8245, 0.1498], ["O", "4b", 0.2219, 0.6804, 0.6047]], "relaxed_in": "r²SCAN", "starting_structure": "a calculated one from the Materials Project"}, "ground_state": {"method": "r²SCAN", "program": "dft", "energy_above_hull_meV_per_atom": 0, "magnetic_order": "none"}, "notes_on_the_results": {"notes": ["The longitudinal e is largest in size along c, at −0.71 C/m². Of that, +0.28 comes from the electrons with the atoms held, and −0.99 from the atoms' shifts.", "A plate's most nearly longitudinal thickness vibration has a coupling k² of up to 6.9%, with the plate's normal along c. Along it, the static permittivity with the cell held is 5.9, and the stiffness against stretching is 129 GPa. A shear thickness vibration's k² is up to 8.0%, with the normal along (x, y, z) = (0.56, 0.00, 0.83). Its motion is along (x, y, z) = (0.85, 0.00, −0.53), with an e of 0.44 C/m² in size and a stiffness at zero field of 43.9 GPa. The static permittivity along that normal is 5.8.", "In a film that its substrate holds in the plane, the transverse coefficient e₃₁,f, which is the charge on its faces for a stretch in the plane, is up to 0.55 C/m² in size, with the film's normal along c. With that normal, e₃₁,f is +0.55 C/m² for a stretch along (x, y, z) = (1.00, 0.00, 0.00), against +0.53 for one across that. Of the +0.55, −0.24 comes from the electrons with the atoms held, and +0.79 from the atoms' shifts. The harvesting figure e₃₁,f²/ε is up to 5.4 GPa, with the normal along c, where the film's relative permittivity is 6.4.", "In size, the largest longitudinal d is 7.6 pC/N, along c. The largest voltage coefficient g of a plate with electrodes on its faces, which is d over the free crystal's permittivity, both along its normal, is 126 mV m/N, along c. The largest shear coefficient of any cut is 9.8 pC/N in size, with the field along (x, y, z) = (0.53, 0.00, 0.85), and the shear in a plane that contains the field. The hydrostatic coefficient, which is the polarisation that an equal pressure on all sides gives, is 0.6 pC/N in size. For a field along the polar axis, in whichever sense gives the larger result, the least of the three principal strain coefficients is −3.7 pC/N."]}, "run_times": {"this_property": ["r²SCAN DFPT Γ-point phonons, permittivity and Born charges with their ground state (16 atoms, 72 k-points, further k-points of its own for the field's response): 28 s on 16 vCPUs (AMD EPYC).", "r²SCAN single point with Berry-phase polarisation, 7 runs (16 atoms, 100 k-points): 11 to 15 s each on 4 vCPUs (AMD EPYC), summing to 89 s.", "Together these used 13 vCPU-minutes."]}}